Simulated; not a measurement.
{"formula": "Ba3InSn2O9", "space_group": "P-3m1", "property": "Mössbauer parameters", "of": {"nucleus": "119Sn"}, "method": {"name": "r²SCAN", "program": "dft", "known_error": "In our tests its isomer shifts missed 27 measured ones by 0.12 mm/s on average, and its splittings were typically a quarter off, and too large for tin(II)."}, "notes": ["The parameters are for atoms at rest. Velocities are for the γ ray of 23.87 keV. The splitting has the sign of eQVzz, for the excited level's tabulated quadrupole moment Q of −132 mb (Stone, IAEA, INDC(NDS)-0833, 2021).", "The hyperfine field rests on the calculated magnetic order, leaves out its orbital and dipolar parts, and isn't given as a value. At Sb in Pd₂MnSb it was 15% too large (Phys. Rev. C 13, OSTI 7362589).", "The isomer shift is against CaSnO₃ or SnO₂, from the density at the nucleus by a straight line that is fitted to the measured shifts of 27 sites. How well it ranks similar crystals hasn't been tested.", "Spin–orbit coupling is left out, which can move the gradients at and beside In and Sn. In our tests it moved some heavy elements' by next to nothing, and Bi's in Bi₂Se₃ by over half.", "The gradients are those of the magnetic state, whose order, uneven filling of the orbitals or slight distortion can give a site a gradient or an asymmetry that the structure's symmetry forbids.", "The remaining notes are on the crystal's structure and ground state.", "r²SCAN can give a metal moments that are too large, or that the real one lacks, and can choose the wrong order."], "caution": "The crystal's structure or ground state is in some doubt; see the notes after the results.", "structure": {"cell": {"a": 5.895, "c": 7.253}, "sites": [["Ba", "1a", 0, 0, 0], ["Ba", "2d", "1/3", "2/3", 0.3375], ["In", "1b", 0, 0, 0.5], ["Sn", "2d", "1/3", "2/3", 0.8369], ["O", "3e", 0.5, 0, 0], ["O", "6i", 0.1705, 0.8295, 0.6725]], "relaxed_in": "r²SCAN", "starting_structure": "a calculated one from the Alexandria database"}, "values": {"sites": {"Sn": {"isomer_shift_mm_per_s": 0.05, "quadrupole_splitting_mm_per_s": -0.03, "Vzz_1e21_V_per_m2": 0.31, "asymmetry": 0, "Vzz_axis": "along c", "contact_hyperfine_field_T": null}}}, "ground_state": {"method": "r²SCAN", "program": "dft", "energy_above_hull_meV_per_atom": 42, "magnetic_order": "ferromagnetic", "kind_of_order_is_decided_in_this_method": false}, "notes_on_the_results": {"notes": ["At Sn the calculation gives a contact hyperfine field of −8.1 T, counted as positive along the crystal's net spin moment.", "By Löwdin's projections, Sn's valence shell holds 0.75 s and 1.50 p electrons, of which the p orbital along the axis of Vzz holds 0.50 electrons, and the two across it 0.50 each on average. These counts move charge from anions to cations, so they compare only between sites with like neighbours, and to about 0.03 electron. In our tests an imbalance of under 0.2 electron followed the gradient poorly. In a few test crystals an s electron was worth about +3.6 mm/s of shift, and a p electron −0.4.", "The remaining notes are on the crystal's structure and ground state.", "The magnetic order is undecided, since a rougher run with opposed spins, which are slight within the atomic spheres, ended near or below parallel spins and wasn't followed up.", "The ground state's Fermi level lies about 0.2 eV below a gap of about 2.1 eV, with 1 hole between them for every 15 atoms. The crystal's carriers and moments are those of holes in its anions' p bands. A functional without exact exchange spreads such holes too far, and so can a hybrid on the same symmetric structure. A real crystal would probably trap them, on single anions or in bonds between two, and not be a magnetic metal."]}, "run_times": {"this_property": ["r²SCAN single point with electric field gradients, 2 runs (15 atoms, spin-polarised): 30 s (525 k-points) and 39 s (972 k-points) on 16 vCPUs (AMD EPYC).", "r²SCAN single point (15 atoms, 525 k-points, spin-polarised): 31 s on 16 vCPUs (AMD EPYC).", "Together these used 27 vCPU-minutes."]}}